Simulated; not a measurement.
{"formula": "BeSiAsP", "space_group": "I2_12_12_1", "property": "point defect", "of": {"defect": "Si vacancy"}, "method": {"name": "r²SCAN supercell at one k-point, searched from several starting structures in PBEsol, corrected for its size, and set against HSE06's band edges", "program": "VASP 6.6.1, with our DFT code for the band edges and the permittivity, and pydefect 0.10.1 for the correction"}, "notes": ["Charges from +2 to −4 were calculated, in a supercell of 48 atoms whose images lie 9.8 Å apart. There, at one mean-value k-point, away from Γ, VASP relaxed 51 defect structures with PBEsol, and then, with r²SCAN, the best at each charge that the defect held. A relaxation stops, often at its first step in the second functional, once it is predicted to gain under 4 meV more in the first or 8 meV in the second, and that gain is counted. One that runs out of steps may have up to 50 meV left. The size correction (after Kumagai and Oba) uses a static permittivity of 10.1 to 10.5 by axis.", "The remaining notes are on the crystal's structure and ground state.", "The gap in r²SCAN is typically 20 to 30% too narrow, by our tests."], "caution": "Some of these results are doubtful; see the notes after them.", "values": {"host_band_gap_eV": 1.53, "stable_charges": [2, 1, 0], "further_charges_may_be_stable": true, "transition_levels": [{"charges": "+2/+1", "above_valence_band_eV": 0.19, "below_conduction_band_eV": 1.33}, {"charges": "+1/0", "above_valence_band_eV": 0.69, "below_conduction_band_eV": 0.84}], "formation_energy_with_fermi_level_at_valence_band_top_eV": {"+2": 1.59, "+1": 1.78, "0": 2.47, "-1": 4.25, "-2": 5.64, "-3": 7.4}, "formation_energy_with_fermi_level_in_mid_gap_eV": 2.47, "growth_for_these_energies": {"favours_the_defect": "most", "chemical_potentials_from_elements_at_0_K_eV": {"Si": -0.47}, "in_equilibrium_with": ["the phases into which the crystal would decompose, in its place", "solid BeSiAs₂ from the Materials Project", "solid BeAs₂ (structure by analogy)"]}, "opposite_growth": {"chemical_potentials_from_elements_at_0_K_eV": {"Si": 0.0}, "in_equilibrium_with": ["the phases into which the crystal would decompose, in its place", "elemental Si"], "adds_to_formation_energy_eV": 0.47}, "unpaired_electrons": {"+2": 0, "+1": 1, "0": 0}, "capture_of_a_carrier": {"charge_before": 1, "captures": "electron", "zero_phonon_line_eV": 0.84, "relaxation_energy_eV": 0.36, "mean_phonon_energy_meV": 32, "huang_rhys_factor": 11.0, "classical_barrier_to_nonradiative_capture_eV": 0.16, "emission_peak_if_radiative_eV": 0.48, "emission_width_at_300_K_eV": 0.34}}, "structure": {"cell": {"a": 5.221, "b": 5.233, "c": 10.416}, "sites": [["Be", "4c", 0, 0.25, 0.119], ["Si", "4c", 0, 0.25, 0.6213], ["As", "4a", 0.7692, 0, 0.25], ["P", "4b", 0.25, 0.0107, 0]], "relaxed_in": "r²SCAN", "starting_structure": "a calculated one from the Open Quantum Materials Database"}, "ground_state": {"method": "r²SCAN", "program": "our DFT code", "energy_above_hull_meV_per_atom": 8, "magnetic_order": "none"}, "notes_on_the_results": {"notes": ["Aligned by the mean electrostatic potential, HSE06's valence-band top lies 0.27 eV below r²SCAN's, and its conduction-band bottom 0.09 eV above r²SCAN's, whose gap is 1.17 eV with the supercell's settings. Unless it is said below, a deep level stays put while those edges move, so its depth changes by that edge's shift.", "No negative state was found to be stable in the gap (though the crossing (0/−2) lies only 0.06 eV inside the conduction band).", "At a charge of 0, one As atom nearby moves 2.1 Å, into the empty site, and then has 2 P at 2.37 Å and 1 As at 2.49 Å. At a charge of +1, with one unpaired electron and 42% of the atoms' spin on one Si, one As atom nearby moves 2.0 Å, into the empty site, and then has 2 P at 2.38 Å and 1 As at 2.47 Å. At a charge of +2, one As atom nearby moves 2.0 Å, into the empty site, and then has 2 P at 2.38 Å and 1 As at 2.46 Å.", "These energies put the crystal 8 meV per atom above its competing phases of other formulas, which is within the functional's error, so it is taken as level with them, which narrows the chemical potentials' range or fixes them.", "At a charge of +1 the defect can capture an electron from the conduction-band bottom, which frees 0.84 eV. The atoms then move, by 3.0 amu^½ Å in mass-weighted distance, and give 0.36 eV to phonons, so the emission peaks at 0.48 eV. Of that relaxation, 0.02 eV is the correction for the cell's size, mostly for the ions' polarisation beyond it. The motion and its forces are only those within the cell. By the forces that set off that motion, the phonons' mean energy is 32 meV, and so the Huang–Rhys factor is 11. That makes the band 0.25 eV wide at half its height in the cold, and 0.34 eV at 300 K. The two states' parabolas cross 0.16 eV up, which is the classical barrier to capture without light. Any error in HSE06's gap passes into these energies. Stiff modes rule the phonons' mean energy, so the Huang–Rhys factor is a lower bound. In our tests in GaN, this method's emission peaks were 0.15 to 0.9 eV too low.", "At a charge of −2 or above, the vacancy's holes can bond the anions around it in many ways. So further starting structures brought those anions together, or moved one towards the empty site. The most promising new structures, if any, were also relaxed in r²SCAN, and count where it finds them clearly lower. A still lower one isn't ruled out. That near the valence-band top, and at so high a charge, (+2/+1) may not lie in the gap at all, given the error of the correction for the cell's size.", "With the Fermi level at the conduction-band bottom, Be on Si's site and a distant vacancy of Be together cost 1.6 eV less, so there this vacancy may turn into such a pair.", "With the Fermi level at the valence-band top, the formation energy is 9.72 eV at a charge of −4. By these runs that charge is never stable, and in a larger cell the defect may not keep it.", "The size correction reaches 2.5 eV, so the energy at a charge of −3 is less sure. The level (+2/+1) lies inside r²SCAN's own valence band, and would leave the gap if it moved with that edge to HSE06's. At a charge of 0, +1 and +2 it has in effect become As on Si's site beside a vacancy of As. No barrier to that change was calculated, so a plain vacancy may persist, with other levels. Only the nearest neighbours are listed, so longer bonds may be left out.", "Another form of this crystal is 5 meV per atom lower, so this one may be unstable to a distortion that this supercell can't hold."], "on_the_method": {"known_error": "This sort of defect wasn't checked systematically, but donors' levels deeper than 0.1 eV were 0.4 eV from measured ones on average, and anion vacancies' 0.6 eV; formation energies were 0.5 eV off for Schottky and Frenkel pairs, nearly all in halides, and a like calculation of neutral oxygen vacancies was 0.8 eV off."}}, "run_times": {"this_property": ["Our DFT code, r²SCAN single point (8 atoms, 72 k-points): 6 s on 4 vCPUs (AMD EPYC).", "Our DFT code, HSE06 single point with band energies, 2 runs (8 atoms, 5×5×5 k-mesh): 47 s (bands at 2 k-points) and 49 s (bands at 1 k-point) on 16 vCPUs (AMD EPYC).", "Our DFT code, r²SCAN single point with band energies (8 atoms, 128 k-points, bands at 4 k-points): 9 s on 4 vCPUs (AMD EPYC).", "Our DFT code, r²SCAN DFPT Γ-point phonons, permittivity and Born charges with their ground state (8 atoms, 144 k-points, 9×9×9 k-mesh for the density and further k-points of its own for the field's response): 36 s on 16 vCPUs (AMD EPYC).", "pydefect, finite-size charge corrections, 47 runs: 2 to 3 s each on 4 vCPUs (AMD EPYC), summing to 1.7 min.", "Its runs, timed or not, include those on the perfect crystal, and any on an element, but not those behind its hull of competing phases."]}}